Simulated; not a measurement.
{"formula": "ScB2", "space_group": "P6/mmm", "property": "the elastic constants, and the bulk, shear and Young's moduli", "method": {"name": "small strains, starting from the crystal as relaxed in optB86b-vdW", "program": "VASP 6.6.1", "run_in": "optB86b-vdW", "as_run": ["VASP strained the relaxed crystal, in optB86b-vdW."], "in_general": "The cell is strained slightly along each independent direction, its atoms are relaxed, and the elastic constants are read from the stresses, in the ground state's own method and magnetic order. The moduli are Hill's means for a dense polycrystal at 0 K. They say how a perfect crystal gives at first, and nothing of when it yields or breaks. Our DFT code, VASP or ABINIT gives the forces and stresses, and our own scripts fit the constants to them. Outside our DFT code they also relax the atoms, and they correct VASP's stress for its cutoff."}, "notes": ["VASP strained the relaxed crystal, in optB86b-vdW."], "values": {"bulk_modulus_in_GPa": 195, "shear_modulus_in_GPa": 198, "Young's_modulus_in_GPa": 443}, "structure": {"cell": {"a": 3.138, "c": 3.508}, "sites": [["Sc", "1a", 0, 0, 0], ["B", "2d", "1/3", "2/3", 0.5]], "relaxed_in": "optB86b-vdW", "starting_structure": "a measured one from the Crystallography Open Database"}, "notes_on_the_results": {"notes": ["Elastic constants in GPa (atoms relaxed under strains of about 2%, x along a and y in the plane of a and b): C₁₁ = 500, C₁₂ = 49.7, C₁₃ = 71.1, C₃₃ = 379, C₄₄ = 188.", "A polycrystal, by Hill's mean: bulk modulus 195 GPa, shear modulus 198 GPa, Young's modulus 443 GPa, Poisson's ratio 0.12."]}, "run_times": {"this_calculation": ["The learned potential PET-OMat, finite-difference Hessian to precondition DFT's relaxation, 4 runs (3 atoms): 1 to 11 s each on 4 vCPUs (AMD EPYC), summing to 23 s.", "VASP, optB86b-vdW relaxation in a fixed cell for the elastic constants, 4 runs (3 atoms, 11,109 k-points): from 57 s (1 step) to 4.7 min (2 steps) on 16 vCPUs (AMD EPYC), summing to 12 min.", "Together these used 3.1 vCPU-hours."]}}